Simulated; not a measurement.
{"material": "amorphous SiO₂/largely crystalline HfO₂ with an oxide layer of 75% Sr and 25% Nb", "family": "dipole layers between amorphous silica and largely crystalline hafnia", "design": {"dopant": "Nb", "codopant": "Sr", "share": 75}, "added_cations_1e14_per_cm2": {"Nb": 1.81, "Sr": 5.44}, "method": "Learned potentials made this structure. NEP89 quenched the two films, and PET-MAD relaxed them, and then, with every mass set to 25 u, melted the middle of the stack at 5000 K, held it at 3200 K for 4.5 ps, cooled it to 1400 K in 9 ps and then to 100 K, and relaxed it. r²SCAN at 500 eV (PAW, Γ point, dipole correction) then relaxed it for up to 12 steps, towards 0.12 eV/Å. Atoms tagged 0 stayed where the potentials put them, and those tagged 2 moved as one body. The undoped stacks' and crystalline oxides' values were calculated beforehand in the DFT code, with the same PAW files. A threshold shift is the vacuum step of a blank, which is the same stack with a layer of HfO₂, less this stack's.", "check_against_measurements": "This method missed its check: for six elements, differences between mean shifts were 0.32 V off, where 0.25 was allowed and predicting no change gives 0.44. That supports a large change's direction, and not its size. The other quantities are unchecked. No measured shift was compared for Nb. Measured with Sr alone, in other stacks: the most negative of five caps of unknown dose (Kirsch et al., Applied Physics Letters, 2008), whose shifts were 0.25 to 0.6 V in size (Sivasubramani et al., VLSI Symposium 2007).", "limits": "There is no silicon channel, gate metal or fixed charge, and the layer was put at the interface by hand. The potentials have no explicit long-range electrostatics. PET-MAD's energies favour large dipoles more than r²SCAN's do, so it probably exaggerates differences between layers. The slab's free faces can set its gap. The melt's height is fixed by an assumed volume for each oxide, which the added thickness mostly repeats.", "note": "This is one small glass. Its step scatters from glass to glass by 0.6 to 1.2 V, depending on the layer, so only the mean of many is a prediction. A state's shares are as the DFT code divides it among the atoms, and another division would give other shares.", "zero_of_the_shifts": "The blank only adds HfO₂ to HfO₂, which should shift nothing, yet its vacuum step lies 0.26 ± 0.05 V from that of the stack with no layer, for an unknown cause. So the zero of these shifts is unsure by about that much, and those from the blank were mostly more negative than the measured ones.", "threshold_shift_of_all_cells_V": {"mean": -0.974, "standard_error": 0.083, "cells": 128, "mean_from_the_stack_with_no_layer": -0.709}, "r2SCAN": {"vacuum_step_hafnia_less_silica_eV": 0.561, "slab_gap_eV": 2.742, "highest_filled_state_shares": {"O": 0.96, "Si": 0.0, "Hf": 0.04, "Nb": 0.0, "Sr": 0.0}, "lowest_empty_state_shares": {"O": 0.34, "Si": 0.01, "Hf": 0.05, "Nb": 0.59, "Sr": 0.01}, "threshold_shift_V": -1.706, "largest_force_left_eV_per_angstrom": 0.235, "dopants": {"Nb": {"effective_coordination_number": 5.04, "oxygen_bond_angstrom": 1.937, "share_of_its_oxygens_on_Si": 0.18, "share_of_its_oxygens_on_Hf": 0.73}, "Sr": {"effective_coordination_number": 5.09, "oxygen_bond_angstrom": 2.519, "share_of_its_oxygens_on_Si": 0.45, "share_of_its_oxygens_on_Hf": 0.64}}, "Si_O_Si_bridges": 41, "oxygens_on_one_Si": 14, "O_O_bonds": 0}, "structure_from_the_learned_potentials": {"cell_angstrom": [10.5, 10.5, 29.0], "elements": "O O O O O O O O O Si O O Si Si O Si Si Si O O O O O O O Si O O O O O Si O O O O O O O O O O Si Si Si O Si O O O Si O O O Si Si O O Si Si Si O Si O Si Si O O Si O Si Si O Hf O O Hf Hf Hf O O Hf Hf O O O O Hf O O O O Hf Hf Hf Hf Hf O O O O Hf Hf O O O Hf O Hf O O O Hf Hf O O Hf O O Hf O Hf O O O Hf Hf O O O O O O Hf O O O O O O O O O O Nb O Sr Sr O O O O Nb O Sr Sr O O O Sr Sr O O", "tags": "0110111011010100010100100010011100100001110011011111110100010000010011112111221212211112112211111122211222221222112122222212122111112212221211111111111111111111111", "positions_angstrom": [[2.528, 2.356, 7.69], [2.27, 7.611, 10.998], [8.888, 10.258, 10.689], [9.384, 2.866, 5.417], [4.683, 1.476, 15.496], [10.485, 3.841, 11.854], [9.16, 3.201, 13.991], [5.701, 1.542, 8.075], [3.827, 1.666, 9.941], [1.689, 8.376, 9.708], [9.777, 0.232, 5.686], [10.046, 6.601, 11.829], [1.121, 2.605, 8.464], [8.932, 0.187, 12.267], [4.651, 5.591, 5.147], [5.046, 5.304, 8.301], [5.757, 1.38, 6.462], [9.17, 9.092, 9.592], [10.267, 6.33, 7.502], [7.644, 1.064, 12.68], [6.161, 8.542, 7.804], [0.676, 4.146, 8.307], [5.309, 9.014, 10.225], [8.3, 8.687, 6.135], [2.06, 7.514, 8.288], [2.782, 2.344, 6.071], [1.281, 2.731, 13.946], [6.246, 7.569, 5.361], [6.214, 5.723, 7.269], [0.056, 8.337, 9.897], [2.212, 9.934, 9.702], [9.558, 5.117, 11.409], [2.756, 3.814, 5.383], [6.211, 10.37, 5.988], [5.313, 0.169, 12.398], [10.495, 1.789, 7.622], [9.468, 9.701, 8.141], [2.093, 6.323, 5.978], [4.251, 1.66, 5.849], [2.49, 0.852, 12.048], [1.29, 1.963, 9.928], [7.82, 8.053, 9.784], [6.706, 8.83, 6.307], [8.045, 3.649, 6.003], [2.458, 0.9, 10.474], [1.698, 8.211, 13.757], [3.29, 5.213, 5.966], [3.992, 8.529, 12.664], [10.178, 1.165, 12.632], [5.327, 6.564, 9.368], [5.239, 9.129, 11.839], [5.25, 3.928, 9.182], [6.213, 2.072, 10.714], [8.182, 5.14, 12.342], [1.117, 7.121, 7.016], [6.162, 1.587, 12.265], [1.428, 1.684, 5.422], [7.371, 4.934, 5.175], [9.78, 4.975, 8.268], [10.446, 2.734, 13.102], [6.162, 5.963, 5.664], [6.855, 2.518, 6.026], [9.676, 9.382, 6.57], [8.59, 4.231, 7.443], [10.389, 1.69, 5.99], [6.168, 7.982, 9.298], [3.717, 4.89, 7.496], [0.492, 8.458, 6.325], [2.619, 7.538, 12.611], [9.264, 5.103, 9.804], [5.218, 2.302, 9.432], [3.838, 1.088, 16.845], [3.536, 9.041, 23.853], [3.731, 4.181, 18.356], [10.496, 0.284, 20.234], [8.844, 0.26, 18.332], [1.787, 2.64, 23.423], [1.788, 7.89, 23.42], [8.853, 1.768, 19.656], [7.039, 6.6, 23.789], [3.532, 5.387, 20.123], [3.536, 5.226, 22.322], [5.287, 7.889, 23.421], [0.242, 8.05, 19.639], [0.233, 2.661, 19.473], [8.531, 5.655, 18.08], [5.6, 2.71, 13.295], [0.041, 10.476, 22.322], [7.102, 9.409, 16.388], [1.736, 10.491, 18.51], [0.035, 3.791, 23.846], [5.286, 9.356, 22.033], [5.318, 6.924, 19.745], [5.303, 1.561, 19.796], [3.427, 9.245, 18.511], [8.323, 7.503, 12.446], [7.063, 4.298, 18.481], [0.065, 5.562, 20.104], [0.038, 6.602, 23.789], [3.538, 1.351, 23.795], [1.788, 4.105, 22.031], [5.434, 3.339, 15.411], [7.105, 9.399, 18.374], [8.79, 9.36, 22.029], [1.789, 1.378, 21.841], [8.79, 6.631, 21.835], [8.787, 2.638, 23.416], [0.038, 9.043, 23.847], [1.836, 1.533, 19.767], [7.034, 3.789, 23.842], [5.284, 1.377, 21.835], [7.038, 1.35, 23.786], [8.881, 6.813, 19.674], [1.857, 6.641, 19.564], [5.287, 6.628, 21.837], [3.92, 4.435, 15.318], [5.286, 2.639, 23.416], [8.787, 4.108, 22.028], [8.793, 1.38, 21.833], [0.037, 5.225, 22.321], [1.79, 6.627, 21.838], [7.038, 10.473, 22.32], [8.842, 8.295, 18.169], [3.537, 3.792, 23.849], [5.293, 5.548, 18.249], [7.036, 5.225, 22.321], [3.537, 10.474, 22.326], [6.892, 2.811, 19.935], [7.063, 5.458, 20.207], [3.278, 10.12, 16.362], [2.084, 5.194, 17.926], [0.219, 9.58, 16.637], [1.79, 9.354, 22.029], [8.789, 7.892, 23.417], [5.258, 8.411, 18.224], [3.537, 6.6, 23.793], [0.038, 1.35, 23.792], [5.285, 4.106, 22.026], [3.596, 2.769, 19.812], [7.038, 9.041, 23.846], [3.496, 7.92, 20.053], [3.614, 0.179, 20.222], [7.955, 6.83, 14.212], [10.008, 5.503, 15.399], [8.54, 4.947, 14.463], [7.094, 7.95, 19.888], [3.153, 3.683, 12.826], [1.616, 0.085, 14.226], [5.479, 3.199, 17.498], [6.885, 0.218, 20.056], [2.232, 7.779, 17.844], [9.07, 9.286, 13.103], [10.442, 9.601, 18.45], [6.514, 8.312, 12.375], [9.053, 8.19, 15.795], [5.369, 9.616, 14.951], [8.485, 2.937, 18.044], [2.857, 2.26, 17.406], [7.18, 4.429, 15.595], [10.425, 4.169, 17.62], [2.216, 6.342, 15.547], [2.931, 6.037, 13.069], [4.896, 0.564, 18.026]]}, "structure_after_r2SCAN": {"cell_angstrom": [10.5, 10.5, 29.0], "elements": "O O O O O O O O O Si O O Si Si O Si Si Si O O O O O O O Si O O O O O Si O O O O O O O O O O Si Si Si O Si O O O Si O O O Si Si O O Si Si Si O Si O Si Si O O Si O Si Si O Hf O O Hf Hf Hf O O Hf Hf O O O O Hf O O O O Hf Hf Hf Hf Hf O O O O Hf Hf O O O Hf O Hf O O O Hf Hf O O Hf O O Hf O Hf O O O Hf Hf O O O O O O Hf O O O O O O O O O O Nb O Sr Sr O O O O Nb O Sr Sr O O O Sr Sr O O", "tags": "0110111011010100010100100010011100100001110011011111110100010000010011112111221212211112112211111122211222221222112122222212122111112212221211111111111111111111111", "positions_angstrom": [[2.528, 2.356, 7.69], [2.273, 7.457, 10.908], [8.939, 10.356, 10.563], [9.384, 2.866, 5.417], [5.013, 1.07, 15.012], [10.507, 3.706, 11.834], [9.14, 3.058, 13.926], [5.701, 1.542, 8.075], [3.849, 1.682, 9.93], [1.686, 8.348, 9.712], [9.777, 0.232, 5.686], [10.008, 6.479, 11.848], [1.121, 2.605, 8.464], [8.971, 0.09, 12.176], [4.651, 5.591, 5.147], [5.046, 5.304, 8.301], [5.757, 1.38, 6.462], [9.183, 9.098, 9.59], [10.267, 6.33, 7.502], [7.674, 0.931, 12.61], [6.161, 8.542, 7.804], [0.676, 4.146, 8.307], [5.26, 8.984, 10.189], [8.3, 8.687, 6.135], [2.06, 7.514, 8.288], [2.782, 2.344, 6.071], [1.254, 2.677, 14.037], [6.246, 7.569, 5.361], [6.214, 5.723, 7.269], [0.05, 8.309, 9.9], [2.22, 9.909, 9.786], [9.583, 4.986, 11.398], [2.756, 3.814, 5.383], [6.211, 10.37, 5.988], [5.285, 0.157, 12.213], [10.495, 1.789, 7.622], [9.468, 9.701, 8.141], [2.093, 6.323, 5.978], [4.251, 1.66, 5.849], [2.523, 0.994, 12.043], [1.297, 1.943, 9.908], [7.81, 8.056, 9.822], [6.706, 8.83, 6.307], [8.045, 3.649, 6.003], [2.482, 0.922, 10.471], [1.575, 7.956, 13.602], [3.29, 5.213, 5.966], [3.843, 8.564, 12.584], [10.226, 1.022, 12.63], [5.341, 6.548, 9.37], [5.148, 9.109, 11.805], [5.26, 3.927, 9.172], [6.325, 1.995, 10.592], [8.15, 4.973, 12.248], [1.117, 7.121, 7.016], [6.231, 1.485, 12.134], [1.428, 1.684, 5.422], [7.371, 4.934, 5.175], [9.78, 4.975, 8.268], [10.464, 2.597, 13.107], [6.162, 5.963, 5.664], [6.855, 2.518, 6.026], [9.676, 9.382, 6.57], [8.59, 4.231, 7.443], [10.389, 1.69, 5.99], [6.152, 7.979, 9.297], [3.717, 4.89, 7.496], [0.492, 8.458, 6.325], [2.616, 7.39, 12.516], [9.27, 5.059, 9.796], [5.246, 2.302, 9.422], [4.253, 0.566, 16.349], [4.045, 8.586, 23.262], [4.123, 3.767, 17.814], [10.997, -0.171, 19.648], [9.358, -0.257, 17.835], [2.296, 2.185, 22.832], [2.296, 7.434, 22.829], [9.331, 1.312, 19.084], [7.548, 6.145, 23.198], [4.011, 4.934, 19.538], [4.045, 4.77, 21.731], [5.796, 7.433, 22.83], [0.696, 7.59, 19.164], [0.708, 2.179, 18.815], [9.13, 5.057, 17.545], [5.713, 2.698, 13.065], [0.549, 10.02, 21.731], [7.703, 9.142, 15.866], [2.268, 9.959, 18.067], [0.544, 3.335, 23.255], [5.795, 8.9, 21.442], [5.854, 6.433, 19.147], [5.812, 1.173, 19.183], [3.966, 8.794, 18.063], [8.164, 7.302, 12.272], [7.574, 3.812, 17.913], [0.561, 5.099, 19.595], [0.547, 6.146, 23.198], [4.047, 0.895, 23.204], [2.296, 3.649, 21.44], [5.716, 2.937, 15.164], [7.691, 8.938, 17.812], [9.298, 8.904, 21.438], [2.298, 0.923, 21.25], [9.299, 6.175, 21.244], [9.296, 2.183, 22.824], [0.547, 8.587, 23.256], [2.339, 1.106, 19.18], [7.543, 3.334, 23.251], [5.793, 0.921, 21.244], [7.547, 0.894, 23.195], [9.403, 6.304, 19.074], [2.289, 6.164, 19.07], [5.796, 6.172, 21.246], [4.162, 4.012, 15.304], [5.794, 2.184, 22.825], [9.295, 3.652, 21.437], [9.302, 0.924, 21.242], [0.545, 4.769, 21.73], [2.298, 6.171, 21.246], [7.546, 10.018, 21.729], [9.421, 7.78, 17.504], [4.046, 3.336, 23.257], [5.754, 5.047, 17.67], [7.545, 4.769, 21.729], [4.046, 10.018, 21.735], [7.458, 2.369, 19.413], [7.554, 5.012, 19.599], [3.707, 9.59, 15.881], [2.394, 4.718, 17.465], [0.739, 9.395, 16.131], [2.299, 8.898, 21.438], [9.297, 7.436, 22.826], [5.768, 7.911, 17.516], [4.046, 6.144, 23.201], [0.546, 0.894, 23.201], [5.794, 3.65, 21.435], [4.056, 2.328, 19.257], [7.546, 8.585, 23.255], [4.064, 7.436, 19.506], [4.156, -0.264, 19.653], [7.856, 6.714, 14.094], [10.186, 5.412, 14.954], [8.585, 4.855, 14.34], [7.617, 7.471, 19.26], [3.222, 3.466, 12.849], [2.025, -0.18, 14.165], [5.876, 2.579, 17.2], [7.361, -0.225, 19.434], [2.612, 7.382, 17.388], [9.033, 9.078, 12.778], [10.977, 9.134, 17.956], [6.359, 8.192, 12.36], [9.713, 8.058, 15.082], [5.766, 8.476, 14.986], [8.916, 2.372, 17.396], [3.193, 1.68, 16.922], [7.33, 4.21, 15.544], [10.933, 3.379, 16.744], [2.337, 6.086, 15.38], [3.12, 5.934, 12.953], [5.332, 0.043, 17.48]]}, "run_times": ["melt and quench of 2 cells with the learned potential PET-MAD, 64 runs (163 atoms): 3,030 to 8,620 s each on 4 vCPUs (AMD EPYC, Intel Xeon).", "r²SCAN relaxation, 128 runs (163 atoms): 146 to 1,236 s each on 16 vCPUs (AMD EPYC, Intel Xeon).", "HSE06 single point, 4 runs (163 atoms): 432 to 804 s each on 16 vCPUs (AMD EPYC)."]}